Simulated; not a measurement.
{"formula": "Al2PuBr8", "space_group": "C2/c", "property": "magnetic ground state among collinear orders", "method": {"name": "r²SCAN+rVV10", "program": "dft", "known_error": "On compounds of Ce, Yb and the actinides in our tests, it told rightly whether a magnet has a net moment or is an antiferromagnet in 29 of 41, and gave moments to 30 of 43 that have no magnetic order."}, "notes": ["The moments are spins alone, and a site's is that within a sphere whose radius is about 0.4 of its atom's shortest bond.", "The values with spin–orbit coupling rest on a further run, with no atom moved and the spins started along c. All the others leave it out. A small change in an actinide's spin doesn't show that the coupling matters little.", "A partly filled 5f shell has several states in r²SCAN, and a calculation can end in one that is up to 0.1 eV per atom above the lowest, with another gap and another ranking of the magnetic orders.", "The moments on plutonium are the spins alone, without the orbital moment, which opposes the spin and is usually as large or larger. The real moments on plutonium, and their order, may be quite different, or they may vanish. With five 5f electrons plutonium's real moment is about 1 μB at most, and with six it is zero, so a larger spin here doesn't mean a larger real moment.", "r²SCAN puts the filled 5f levels of plutonium too high and the empty ones too low, so the real gap may be much wider than r²SCAN's, as it was by 1.5 to 2 eV in our tests of three dioxides.", "With spin–orbit coupling a gap in r²SCAN+rVV10 is usually too narrow, so it needn't be nearer the real one than the gap without."], "caution": "Some of these results are doubtful; see the notes after them.", "values": {"magnetic_order": "ferromagnetic", "kind_of_order_is_decided_in_this_method": false, "net_moment_μB_per_formula_unit": 6.0, "magnetisation_T": 0.19, "site_moments_μB": {"Pu": 5.56}, "with_spin_orbit": {"sizes_of_spin_moments_μB": {"Pu": 5.39}, "net_spin_moment_μB_per_formula_unit": 5.87}, "without_it_on_the_same_k_points": {"sizes_of_spin_moments_μB": {"Pu": 5.56}, "net_spin_moment_μB_per_formula_unit": 6.0}, "list_of_orders_from_another_structure_or_filling": [{"order": "spins opposed in half of the Pu–Pu pairs at 5.37 Å and half at 8.18 Å", "energy_meV_per_magnetic_atom": -15.6}, {"order": "spins opposed in all of the Pu–Pu pairs at 5.37 Å and half at 8.18 Å", "energy_meV_per_magnetic_atom": -13.4}, {"order": "spins opposed in all of the Pu–Pu pairs at 5.37 Å and none at 8.18 Å", "energy_meV_per_magnetic_atom": -4.4}, {"order": "spins opposed in half of the Pu–Pu pairs at 5.37 Å and none at 8.18 Å", "energy_meV_per_magnetic_atom": -2.8}, {"order": "parallel spins", "energy_meV_per_magnetic_atom": 0}]}, "structure": {"cell": {"a": 17.269, "b": 9.892, "c": 10.599, "beta": 125.83}, "sites": [["Al", "8f", 0.0968, 0.26, 0.057], ["Pu", "4e", 0, 0.0301, 0.25], ["Br", "8f", 0.0605, 0.1722, 0.5906], ["Br", "8f", 0.1081, 0.47, 0.9885], ["Br", "8f", 0.1447, 0.2424, 0.3119], ["Br", "8f", 0.1843, 0.1025, 1.026]], "relaxed_in": "r²SCAN+rVV10", "starting_structure": "a calculated one from the Alexandria database"}, "ground_state": {"method": "r²SCAN+rVV10", "program": "dft", "energy_above_hull_meV_per_atom": 51}, "notes_on_the_results": {"notes": ["By their coarse meshes of k-points, the list's energies can be several meV off.", "The runs in the list of orders had another structure, spin state or filling of the orbitals than the ground state, so their energies don't measure the coupling of its spins.", "The magnetic order is undecided, since an order that lay near or below parallel spins in rougher runs has no final run on this structure. The values are for the lowest that has one.", "This is the lowest state found from 14 collinear starts. The list's distances and energies, per Pu, are from rougher runs with fewer k-points, on the structure to which parallel spins first relaxed. With the full k-points, the best other state lies 1.3 meV per Pu higher. Relaxing the crystal in its magnetic order failed or led to another order, so its structure is not its own minimum. The list leaves out further states, from −1.6 up.", "Parallel spins gain 1146 meV per Pu by a distortion that changes the crystal's symmetry, to which an opposed order led. Much of that gain may come from another filling of the f orbitals, and not from the atoms' moves.", "A distortion to a lower symmetry shifts atoms by up to 0.03 Å, which is averaged out in the structure that is given. Before that averaging, Pu has 8 Br at 3.03 to 3.42 Å.", "Another order, which lay 4.4 meV per Pu below parallel spins in the rougher runs, has no final run on this state's structure. So their lead may be smaller."]}}